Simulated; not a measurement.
{"material": "amorphous SiO₂/largely crystalline HfO₂ with an oxide layer of 75% Y and 25% Eu", "family": "dipole layers between amorphous silica and largely crystalline hafnia", "design": {"dopant": "Y", "codopant": "Eu", "share": 25}, "added_cations_1e14_per_cm2": {"Eu": 1.81, "Y": 5.44}, "method": "Learned potentials made this structure. NEP89 quenched the two films, and PET-MAD relaxed them, and then, with every mass set to 25 u, melted the middle of the stack at 5000 K, held it at 3200 K for 4.5 ps, cooled it to 1400 K in 9 ps and then to 100 K, and relaxed it. r²SCAN in VASP at 420 eV (PAW, Γ point, dipole correction) then relaxed it for up to 12 steps, towards 0.12 eV/Å. Atoms tagged 0 stayed where the potentials put them, and those tagged 2 moved as one body. A threshold shift is the vacuum step of a blank, which is the same stack with a layer of HfO₂, less this stack's. The learned potential is poor for open 4f shells, so it melted Y in place of Eu, and only the DFT relaxation tells the two apart. There Eu is trivalent, with its 4f electrons held in the core, so their levels are left out of the gap. Our DFT code has no PAW file of Eu, Gd or Yb with 4f in the core, so VASP calculated these cells. The undoped ones are our DFT code's.", "check_against_measurements": "This method missed its check: for six elements, differences between mean shifts were 0.32 V off, where 0.25 was allowed and predicting no change gives 0.44. That supports a large change's direction, and not its size. The other quantities are unchecked. No measured shift was compared for Eu. Measured with Y alone, in other stacks: −0.14 V for 0.1 nm of its oxide, and −0.22 V for 0.7 nm (Zheng et al., IEEE Transactions on Electron Devices, 2022).", "limits": "There is no silicon channel, gate metal or fixed charge, and the layer was put at the interface by hand. The potentials have no explicit long-range electrostatics. PET-MAD's energies favour large dipoles more than r²SCAN's do, so it probably exaggerates differences between layers. The slab's free faces can set its gap. The melt's height is fixed by an assumed volume for each oxide, which the added thickness mostly repeats.", "note": "This is one small glass. Its step scatters from glass to glass by 0.6 to 1.2 V, depending on the layer, so only the mean of many is a prediction. A state's shares are of its weight inside VASP's PAW spheres, and another division would give other shares.", "zero_of_the_shifts": "The blank only adds HfO₂ to HfO₂, which should shift nothing, yet its vacuum step lies 0.26 ± 0.05 V from that of the stack with no layer, for an unknown cause. So the zero of these shifts is unsure by about that much, and those from the blank were mostly more negative than the measured ones.", "threshold_shift_of_all_cells_V": {"mean": -0.601, "standard_error": 0.073, "cells": 128, "mean_from_the_stack_with_no_layer": -0.336}, "r2SCAN": {"vacuum_step_hafnia_less_silica_eV": -1.071, "slab_gap_eV": 4.282, "highest_filled_state_shares": {"O": 0.95, "Si": 0.0, "Hf": 0.05, "Y": 0.0, "Eu": 0.0}, "lowest_empty_state_shares": {"O": 0.21, "Si": 0.04, "Hf": 0.13, "Y": 0.56, "Eu": 0.05}, "threshold_shift_V": -0.77, "largest_force_left_eV_per_angstrom": 0.119, "dopants": {"Eu": {"effective_coordination_number": 7.3, "oxygen_bond_angstrom": 2.397, "share_of_its_oxygens_on_Si": 0.46, "share_of_its_oxygens_on_Hf": 0.69}, "Y": {"effective_coordination_number": 4.73, "oxygen_bond_angstrom": 2.232, "share_of_its_oxygens_on_Si": 0.56, "share_of_its_oxygens_on_Hf": 0.4}}, "Si_O_Si_bridges": 40, "oxygens_on_one_Si": 16, "O_O_bonds": 0}, "structure_from_the_learned_potentials": {"cell_angstrom": [10.5, 10.5, 30.0], "elements": "O Si O Si O O Si Si O Si O Si O O O O Si O O O O Si Si O O O Si O O O O O Si O O O O Si O O O O Si O O Si Si Si O O O Si O O Si O O O O O O Si Si O O O O O Si Si Si Si O Hf O O Hf O O O Hf Hf O O O Hf O Hf O Hf O O Hf O O O O Hf O O O O O Hf Hf O O Hf Hf O O Hf Hf O Hf O O Hf O O O O O O O O Hf O Hf O Hf O O O O O O Hf O O O Hf Hf Hf Y Y Y O Y O Y O Eu O Y O Eu O O O O O O O", "tags": "00111000011111000101011110011001010101110110101111110011011000000000001111222222211212111121222212111111212122222222212111122221112212121111211111111111111111111111", "positions_angstrom": [[10.264, 2.8, 5.724], [2.263, 7.018, 7.269], [2.267, 2.65, 13.359], [6.464, 3.324, 13.482], [4.143, 8.868, 10.171], [3.798, 2.827, 8.514], [10.419, 5.594, 7.764], [8.931, 3.667, 6.233], [3.517, 6.931, 6.266], [2.766, 6.567, 12.87], [6.01, 2.915, 9.887], [4.453, 2.507, 9.97], [7.164, 3.758, 12.085], [3.379, 7.683, 13.869], [2.628, 7.058, 8.849], [5.298, 7.05, 8.089], [6.586, 6.3, 8.682], [4.907, 2.886, 13.254], [7.691, 7.498, 8.747], [8.808, 7.13, 11.084], [1.378, 5.684, 7.086], [10.492, 7.394, 13.858], [5.953, 1.162, 17.452], [8.638, 3.034, 10.099], [0.368, 0.22, 11.511], [4.754, 1.205, 6.572], [3.985, 2.627, 6.909], [6.452, 9.695, 11.115], [2.883, 10.396, 14.842], [5.816, 10.239, 8.543], [1.142, 0.468, 6.354], [8.894, 7.374, 13.633], [9.658, 3.0, 8.794], [9.194, 7.656, 18.689], [2.437, 2.69, 6.361], [6.106, 0.488, 15.951], [10.167, 6.987, 8.541], [7.21, 3.826, 10.473], [3.599, 3.369, 11.069], [7.279, 2.019, 14.053], [7.506, 3.908, 5.447], [1.56, 8.533, 10.79], [5.266, 10.05, 10.096], [3.308, 9.922, 7.664], [1.066, 7.654, 17.644], [5.055, 7.336, 6.502], [0.54, 9.702, 10.279], [9.072, 7.586, 9.589], [6.805, 5.394, 10.068], [8.71, 0.797, 15.925], [9.485, 9.174, 9.961], [3.486, 3.445, 12.691], [1.452, 8.335, 6.761], [1.031, 9.946, 8.761], [2.92, 7.83, 10.235], [4.422, 0.938, 10.408], [5.306, 8.948, 6.279], [3.278, 6.711, 11.352], [3.217, 5.008, 13.29], [5.923, 6.235, 5.637], [10.247, 4.506, 8.946], [1.723, 9.815, 7.339], [6.281, 4.722, 6.208], [6.855, 5.044, 7.697], [4.933, 3.802, 6.28], [8.547, 2.899, 7.616], [9.44, 5.187, 6.543], [0.447, 2.175, 8.209], [0.943, 2.064, 6.64], [4.836, 10.209, 7.237], [7.433, 0.678, 14.928], [10.138, 1.17, 16.676], [0.504, 8.933, 14.027], [0.573, 9.122, 18.958], [0.669, 6.327, 24.49], [0.664, 8.769, 24.551], [9.418, 2.381, 24.129], [2.415, 6.376, 22.531], [4.164, 6.326, 24.488], [2.416, 1.129, 22.547], [2.415, 7.622, 24.12], [4.146, 3.524, 18.362], [5.865, 7.541, 15.784], [9.415, 9.101, 22.738], [7.62, 10.41, 20.942], [5.918, 2.381, 24.129], [3.806, 7.359, 19.36], [5.935, 1.236, 20.454], [9.616, 5.048, 18.98], [2.474, 6.314, 20.392], [5.912, 6.38, 22.53], [2.578, 4.817, 19.014], [0.668, 4.963, 23.013], [2.416, 3.847, 22.732], [7.666, 8.769, 24.553], [0.666, 3.525, 24.548], [4.906, 2.831, 20.071], [9.416, 7.625, 24.122], [2.25, 10.193, 18.878], [6.231, 7.773, 18.707], [6.39, 2.71, 17.444], [8.284, 5.62, 16.773], [0.513, 2.37, 20.537], [9.437, 6.489, 20.455], [4.166, 10.215, 23.029], [0.669, 10.346, 20.886], [9.418, 6.377, 22.534], [0.813, 3.751, 19.079], [7.667, 10.217, 23.032], [5.917, 3.851, 22.734], [7.667, 1.083, 24.506], [2.416, 2.378, 24.129], [0.666, 10.215, 23.03], [9.42, 3.847, 22.73], [7.669, 4.963, 23.011], [0.669, 1.082, 24.506], [4.164, 8.767, 24.55], [9.356, 1.239, 20.373], [4.167, 1.081, 24.505], [3.847, 8.931, 16.738], [4.229, 5.419, 21.008], [3.39, 3.127, 16.503], [0.711, 4.547, 17.091], [5.917, 9.105, 22.742], [7.67, 3.526, 24.544], [5.916, 1.133, 22.547], [5.915, 7.623, 24.12], [3.201, 6.216, 16.344], [7.692, 8.997, 19.336], [9.343, 10.205, 19.042], [4.166, 4.963, 23.012], [2.415, 9.102, 22.738], [7.526, 5.222, 20.632], [9.417, 1.128, 22.548], [7.708, 7.703, 20.828], [7.664, 6.328, 24.484], [6.521, 4.552, 14.472], [2.327, 0.996, 20.38], [0.698, 5.094, 20.865], [4.193, 0.199, 20.893], [4.165, 3.524, 24.545], [10.122, 6.212, 17.26], [4.585, 7.188, 17.428], [5.882, 6.436, 20.315], [2.176, 4.443, 15.478], [1.279, 0.667, 13.608], [7.418, 6.321, 14.993], [7.256, 9.857, 14.016], [7.575, 4.124, 18.563], [0.245, 6.644, 15.316], [4.903, 9.22, 14.795], [0.743, 7.592, 20.353], [2.606, 0.904, 16.896], [1.111, 6.568, 12.96], [8.255, 9.012, 12.037], [9.968, 2.145, 18.009], [1.97, 8.274, 15.752], [4.447, 1.254, 17.958], [2.359, 2.349, 18.829], [5.506, 5.213, 18.526], [0.67, 1.798, 15.551], [0.494, 10.276, 16.994], [6.606, 0.224, 18.619], [7.766, 2.396, 20.074]]}, "structure_after_r2SCAN": {"cell_angstrom": [10.5, 10.5, 30.0], "elements": "O Si O Si O O Si Si O Si O Si O O O O Si O O O O Si Si O O O Si O O O O O Si O O O O Si O O O O Si O O Si Si Si O O O Si O O Si O O O O O O Si Si O O O O O Si Si Si Si O Hf O O Hf O O O Hf Hf O O O Hf O Hf O Hf O O Hf O O O O Hf O O O O O Hf Hf O O Hf Hf O O Hf Hf O Hf O O Hf O O O O O O O O Hf O Hf O Hf O O O O O O Hf O O O Hf Hf Hf Y Y Y O Y O Y O Eu O Y O Eu O O O O O O O", "tags": "00111000011111000101011110011001010101110110101111110011011000000000001111222222211212111121222212111111212122222222212111122221112212121111211111111111111111111111", "positions_angstrom": [[10.264, 2.8, 5.724], [2.263, 7.018, 7.269], [2.366, 2.541, 13.391], [6.53, 3.185, 13.464], [4.173, 8.831, 10.187], [3.798, 2.827, 8.514], [10.419, 5.594, 7.764], [8.931, 3.667, 6.233], [3.517, 6.931, 6.266], [2.825, 6.431, 12.829], [6.02, 2.898, 9.88], [4.471, 2.468, 9.953], [7.211, 3.705, 12.086], [3.479, 7.539, 13.8], [2.628, 7.058, 8.849], [5.298, 7.05, 8.089], [6.586, 6.3, 8.682], [4.981, 2.758, 13.182], [7.691, 7.498, 8.747], [8.828, 7.052, 11.054], [1.378, 5.684, 7.086], [10.497, 7.267, 13.795], [6.115, 0.912, 17.379], [8.646, 3.009, 10.094], [0.42, 0.228, 11.485], [4.754, 1.205, 6.572], [3.985, 2.627, 6.909], [6.492, 9.644, 11.095], [3.016, 10.193, 14.699], [5.816, 10.239, 8.543], [1.142, 0.468, 6.354], [8.904, 7.234, 13.554], [9.658, 3.0, 8.794], [9.321, 7.368, 18.589], [2.437, 2.69, 6.361], [6.18, 0.288, 15.858], [10.167, 6.987, 8.541], [7.221, 3.805, 10.474], [3.595, 3.3, 11.049], [7.341, 1.856, 13.991], [7.506, 3.908, 5.447], [1.593, 8.519, 10.793], [5.297, 10.014, 10.096], [3.308, 9.922, 7.664], [1.209, 7.33, 17.618], [5.055, 7.336, 6.502], [0.566, 9.685, 10.278], [9.078, 7.569, 9.581], [6.802, 5.374, 10.064], [8.819, 0.574, 15.82], [9.516, 9.137, 9.99], [3.552, 3.334, 12.665], [1.452, 8.335, 6.761], [1.031, 9.946, 8.761], [2.943, 7.798, 10.241], [4.451, 0.901, 10.412], [5.306, 8.948, 6.279], [3.289, 6.627, 11.303], [3.305, 4.892, 13.243], [5.923, 6.235, 5.637], [10.247, 4.506, 8.946], [1.723, 9.815, 7.339], [6.281, 4.722, 6.208], [6.855, 5.044, 7.697], [4.933, 3.802, 6.28], [8.547, 2.899, 7.616], [9.44, 5.187, 6.543], [0.447, 2.175, 8.209], [0.943, 2.064, 6.64], [4.836, 10.209, 7.237], [7.512, 0.508, 14.858], [10.266, 0.87, 16.584], [0.506, 8.812, 13.899], [0.695, 8.823, 18.886], [0.805, 6.031, 24.348], [0.8, 8.473, 24.409], [9.554, 2.085, 23.986], [2.551, 6.08, 22.389], [4.3, 6.03, 24.346], [2.552, 0.833, 22.405], [2.551, 7.326, 23.978], [4.307, 3.288, 18.355], [5.964, 7.349, 15.71], [9.551, 8.805, 22.596], [7.74, 10.119, 20.813], [6.054, 2.085, 23.987], [3.938, 7.106, 19.276], [6.055, 0.942, 20.318], [9.77, 4.758, 18.893], [2.6, 6.041, 20.272], [6.048, 6.084, 22.388], [2.712, 4.551, 18.9], [0.804, 4.668, 22.871], [2.552, 3.551, 22.59], [7.802, 8.473, 24.411], [0.802, 3.23, 24.406], [5.114, 2.604, 20.027], [9.552, 7.329, 23.979], [2.356, 9.915, 18.77], [6.347, 7.515, 18.607], [6.576, 2.443, 17.348], [8.399, 5.343, 16.732], [0.639, 2.069, 20.412], [9.553, 6.207, 20.345], [4.302, 9.92, 22.887], [0.799, 10.047, 20.77], [9.554, 6.081, 22.392], [0.961, 3.467, 18.984], [7.803, 9.921, 22.889], [6.053, 3.556, 22.592], [7.803, 0.788, 24.364], [2.552, 2.083, 23.987], [0.802, 9.92, 22.888], [9.556, 3.551, 22.588], [7.805, 4.667, 22.868], [0.805, 0.786, 24.364], [4.3, 8.471, 24.407], [9.485, 0.944, 20.253], [4.303, 0.785, 24.363], [3.961, 8.761, 16.666], [4.352, 5.15, 20.877], [3.604, 2.884, 16.484], [0.854, 4.285, 16.985], [6.053, 8.809, 22.6], [7.806, 3.23, 24.402], [6.052, 0.837, 22.405], [6.051, 7.327, 23.978], [3.322, 6.034, 16.257], [7.827, 8.704, 19.228], [9.479, 9.901, 18.942], [4.302, 4.667, 22.87], [2.551, 8.806, 22.596], [7.659, 4.947, 20.516], [9.553, 0.832, 22.406], [7.841, 7.417, 20.715], [7.8, 6.033, 24.342], [6.577, 4.367, 14.509], [2.45, 0.696, 20.272], [0.857, 4.796, 20.739], [4.323, -0.081, 20.766], [4.301, 3.228, 24.403], [10.246, 5.929, 17.19], [4.689, 7.016, 17.342], [6.0, 6.16, 20.192], [2.387, 4.195, 15.45], [1.388, 0.526, 13.536], [7.54, 6.123, 14.98], [7.315, 9.693, 13.943], [7.72, 3.858, 18.48], [0.169, 6.549, 15.278], [4.996, 9.018, 14.688], [0.853, 7.302, 20.275], [2.803, 0.652, 16.827], [1.178, 6.426, 12.984], [8.289, 8.925, 12.037], [10.133, 1.83, 17.922], [2.018, 8.096, 15.68], [4.648, 1.008, 18.012], [2.535, 2.091, 18.791], [5.636, 4.959, 18.433], [0.8, 1.523, 15.482], [0.597, 9.948, 16.873], [6.796, -0.078, 18.477], [7.909, 2.087, 19.955]]}, "run_times": ["melt and quench of 2 cells with the learned potential PET-MAD, 64 runs (164 atoms): 2,312 to 5,777 s each on 4 vCPUs (AMD EPYC, Intel Xeon).", "r²SCAN relaxation in VASP, 128 runs (164 atoms): 1,114 to 4,416 s each on 16 vCPUs (AMD EPYC, Intel Xeon).", "HSE06 single point in VASP, 4 runs (164 atoms): 1,417 to 2,151 s each on 16 vCPUs (AMD EPYC)."]}